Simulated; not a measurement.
{"property": "segregation of a dopant, solute or vacancy to a planar fault", "host": "Si", "host_structure": "diamond-cubic", "fault": "intrinsic stacking fault on (1 1 1)", "guest": "As on a site of Si, at a charge of +1", "series": ["Guests on sites of Si at the intrinsic stacking fault on (1 1 1) in diamond-cubic Si"], "definition": "A segregation energy is that of the cell with the guest at a site, less that with it at the reference, 12.2 Å from the fault's middle. A negative one means that the fault binds the guest. The cell has a uniform background of opposite charge, and no free carriers. The record is for this charge alone, which needn't be the stable one.", "method": "r²SCAN in VASP 6.6.1, with plane waves and PAW, in a fixed periodic cell of 192 sites, in which the faults lie 25 Å apart and the guest 13.3 Å from its images. The learned potential PET-MAD, which knows no charge, relaxed 24 starts, with the guest or its neighbours pushed off each site. r²SCAN relaxed every atom, from each ideal site, shaken and without symmetry. It took the PAW files Si and As, and our own optimiser moved the atoms. Any Bader charges are critic2's, on VASP's grid, and any moments are within the PAW spheres. The plane waves had a cutoff of 350 eV, with Gaussian smearing of 0.01 eV, and energies are taken to zero width. The k-mesh was 2×2×1, shifted off Γ. Each final structure was run with and without spin, unless it had closed shells and a gap of over 0.4 eV, and the lower state kept. HSE06 and PBEsol repeated the main sites as single points on r²SCAN's structures, at 350 and 350 eV. The structures were scaled by 0.999 for PBEsol, which brings the pure host to that functional's own volume. HSE06 began from r²SCAN's spin, at the one k-point (¼, ¼, ¼) and with a coarser grid for the orbitals, and its energies add r²SCAN's change from those to its own mesh and grid. There is no spin–orbit coupling, and no vibration or temperature. Neighbours are listed out to 2.87 Å, or to 1.22 times the nearest one's distance if that is more. The clean fault's and the perfect crystal's values are from smaller cells, with their own meshes and cutoffs. VASP's warning BRMIX is harmless where it comes from starting a charged cell with neutral atoms' densities.", "known_errors": "No segregation energy has been checked against a measurement. Wider or longer cells moved ten guests' energies by 0.003 eV (3%) on average, and at most by 0.019. A search with about three times the starts, and harder shakes, changed one of 32 cases drawn at random by over 0.01 eV: an interstitial H, by 0.08. None of those guests had a lone pair. Any checks and tests that are quoted were made in another program, our DFT code, on like cells. On 33 cases in semiconductors, the two programs' segregation energies differed on average by 0.005 eV (2%) in r²SCAN and 0.004 (2%) in HSE06, and at most by 0.04 of 1.5 eV.", "doubts": ["Some of these results are doubtful; see the notes after them."], "segregation_energy_on_the_site_nearest_the_fault's_middle_eV": {"r2SCAN": -0.001, "HSE06": 0.004, "PBEsol": 0.002}, "agreement": "Every method is within 0.01 of zero.", "lowest_site_near_the_fault": {"height_ang": -2.77, "segregation_energy_eV": {"r2SCAN": -0.007, "HSE06": -0.003, "PBEsol": -0.006}}, "sites": [{"height_ang": -0.4, "segregation_energy_eV": {"r2SCAN": -0.001, "HSE06": 0.004, "PBEsol": 0.002}, "r2SCAN": {"without_the_guest": {"stacking": "hexagonal", "neighbours_ang": "3 Si at 2.358, 1 Si at 2.372"}, "neighbours_ang": "3 Si at 2.423, 1 Si at 2.438", "move_off_the_site_ang": 0.0, "bader_charge_e": -1.1, "gap_on_a_mesh_that_misses_the_band_edges_eV": 0.97}}, {"height_ang": -2.77, "segregation_energy_eV": {"r2SCAN": -0.007, "HSE06": -0.003, "PBEsol": -0.006}, "r2SCAN": {"without_the_guest": {"stacking": "hexagonal", "neighbours_ang": "3 Si at 2.357, 1 Si at 2.372"}, "neighbours_ang": "3 Si at 2.424, 1 Si at 2.438", "move_off_the_site_ang": 0.0, "bader_charge_e": -1.1, "gap_on_a_mesh_that_misses_the_band_edges_eV": 0.99}}, {"height_ang": -3.56, "segregation_energy_eV": {"r2SCAN": 0.008}, "r2SCAN": {"without_the_guest": {"stacking": "cubic", "neighbours_ang": "4 Si at 2.356"}, "neighbours_ang": "4 Si at 2.421", "move_off_the_site_ang": 0.0, "bader_charge_e": -1.1, "gap_on_a_mesh_that_misses_the_band_edges_eV": 0.95}}, {"height_ang": -5.91, "segregation_energy_eV": {"r2SCAN": 0.005}, "r2SCAN": {"without_the_guest": {"stacking": "cubic", "neighbours_ang": "4 Si at 2.355"}, "neighbours_ang": "4 Si at 2.422", "move_off_the_site_ang": 0.0, "bader_charge_e": -1.1, "gap_on_a_mesh_that_misses_the_band_edges_eV": 0.94}}, {"height_ang": -9.84, "segregation_energy_eV": {"r2SCAN": 0.001}, "r2SCAN": {"without_the_guest": {"stacking": "cubic", "neighbours_ang": "4 Si at 2.355"}, "neighbours_ang": "4 Si at 2.422", "move_off_the_site_ang": 0.0, "bader_charge_e": -1.1, "gap_on_a_mesh_that_misses_the_band_edges_eV": 0.89}}, {"height_ang": -12.19, "role": "the reference", "stands_at_eV": 0.0, "r2SCAN": {"without_the_guest": {"stacking": "cubic", "neighbours_ang": "4 Si at 2.355"}, "neighbours_ang": "4 Si at 2.422", "move_off_the_site_ang": 0.0, "bader_charge_e": -1.1, "gap_on_a_mesh_that_misses_the_band_edges_eV": 0.89}}], "clean_fault_r2SCAN": {"energy_mJ_per_m2": 55.2, "expansion_along_the_normal_ang": 0.042, "volume_for_each_site_ang3": 20.16}, "perfect_crystal_r2SCAN": {"space_group": "Fd-3m (227)", "unstrained_cell_to_which_the_indices_refer": {"a_ang": 5.44, "b_ang": 5.44, "c_ang": 5.44, "alpha": 90.0, "beta": 90.0, "gamma": 90.0}, "bulk_modulus_at_fixed_shape_and_sites_GPa": 98, "unstrained_gap_on_its_own_denser_mesh_eV": 0.78}, "structures_r2SCAN": {"about": "The atoms are those nearest the guest, in Å from it, with z along the fault's normal.", "cell_ang": [[11.54, -6.663, 0.0], [0.0, 13.325, 0.0], [0.0, 0.0, 25.168]], "at_a_height_of_-0.4_ang": ["As 0.000 0.000 0.000", "Si 1.975 1.140 0.817", "Si 0.000 -2.281 0.817", "Si -1.975 1.141 0.817", "Si 0.000 0.000 -2.438", "Si 1.916 3.349 -0.008", "Si 3.858 -0.015 -0.008", "Si -1.942 -3.334 -0.008", "Si 1.943 -3.333 -0.008", "Si -3.858 -0.015 -0.008", "Si -1.915 3.349 -0.008", "Si 1.942 1.121 -3.159", "Si 0.000 -2.243 -3.159", "Si -1.942 1.121 -3.159", "Si 1.924 1.111 3.188", "Si 0.000 -2.222 3.188", "Si -1.924 1.111 3.188", "Si 0.000 0.000 3.964"], "at_the_reference": ["As 0.000 0.000 0.000", "Si 0.000 0.000 2.422", "Si 1.976 1.141 -0.810", "Si 0.000 -2.283 -0.810", "Si -1.977 1.141 -0.811", "Si 1.917 3.348 0.010", "Si 3.859 -0.014 0.010", "Si -1.941 -3.335 0.010", "Si 1.941 -3.335 0.010", "Si -3.859 -0.014 0.010", "Si -1.917 3.349 0.010", "Si 1.917 1.107 -3.164", "Si -1.941 -1.121 3.144", "Si 1.941 -1.121 3.144", "Si 0.000 2.241 3.144", "Si 0.000 -2.214 -3.164", "Si -1.917 1.107 -3.164"]}, "notes_on_the_results": {"doubts": ["On annealing, donors are measured to lower this fault's energy, and acceptors to leave it unchanged. Like calculations in our DFT code partly miss that: they bind P, As and Sb with their electrons, but also B and Ga with their holes, and they repel ionised P."]}, "run_times": ["r²SCAN relaxation of the perfect crystal, in VASP (2 atoms): 40 s on 16 vCPUs (AMD EPYC).", "r²SCAN relaxation of a fault, with single points of it and of the perfect crystal, in VASP (16 atoms): 158 s on 32 vCPUs (AMD EPYC).", "a search of a guest's sites and forms on the learned potential PET-MAD (192 atoms): 109 s on 16 vCPUs (AMD EPYC).", "r²SCAN runs of the wide cell without a guest, in VASP, 2 runs (192 atoms): 425 to 1,831 s each on 32 vCPUs (AMD EPYC).", "r²SCAN relaxation and single point of a guest at one site, in VASP, 6 runs (192 atoms): 855 to 1,391 s each on 32 vCPUs (AMD EPYC).", "HSE06 single points on r²SCAN's structures, in VASP, 3 runs (192 atoms): 752 to 1,119 s each on 32 vCPUs (AMD EPYC).", "PBEsol search for the perfect crystal's volume, in VASP (2 atoms): 10 s on 16 vCPUs (Intel Xeon).", "PBEsol single points on r²SCAN's structures, in VASP, 3 runs (192 atoms): 196 to 218 s each on 32 vCPUs (AMD EPYC)."]}